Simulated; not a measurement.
{"formula": "Tl4Ac3ScS8", "space_group": "R-3m", "property": "relaxed structure and formation energy", "method": {"name": "r²SCAN+rVV10", "program": "our DFT code", "known_error": "On compounds with a large volume per atom in our tests, it missed measured formation enthalpies by 0.06 eV per atom and volumes by 1.7% on average."}, "notes": ["A learned potential took the relaxation's first steps, and DFT finished it. No distortion of lower symmetry was looked for, except any that an order of spins or orbitals brings, so the crystal may be unstable against one.", "The values with spin–orbit coupling rest on a further run, with no atom moved. All the others leave it out. In our tests on six compounds, our DFT code and VASP differed by 0.01 eV per atom on average in the coupling's effect on the formation energy.", "The hull is built from a list of measured and predicted phases of these elements, in the same method. Most of those were relaxed by a learned potential and then loosely by DFT, which in a few left the potential's cell as it was.", "In our tests the cohesive energies of 22 transition metals missed by 0.4 eV per atom on average, and a compound carries its elements' errors in proportion.", "Without spin–orbit coupling, which lowers free atoms of Tl, Pb, Bi and Po, the cohesive energy is too high.", "A label such as Tl1 counts that element's sites, in the structure's order.", "Our list of phases has no other structure of this formula, so none was compared.", "Actinium has no stable isotope, so this crystal is radioactive.", "The gap in r²SCAN+rVV10 is typically 20 to 30% too narrow, by our tests.", "With spin–orbit coupling a gap in r²SCAN+rVV10 is usually too narrow, so it needn't be nearer the real one than the gap without."], "caution": "Some of these results are doubtful; see the notes after them.", "values": {"formation_energy_eV_per_atom": -1.644, "energy_above_hull_meV_per_atom": 85, "cohesive_energy_eV_per_atom": 4.75, "band_gap_eV": 1.56, "density_g_per_cm3": 6.47, "volume_Å3_per_atom": 28.87, "magnetic_order": "none", "formation_energy_with_spin_orbit_eV_per_atom": -1.603, "band_gap_with_spin_orbit_eV": 1.45, "dimensions_of_bonding": 3, "is_polar": false, "nearest_neighbours_Å": {"Sc–S": 2.69, "Ac–S": 2.94, "Tl–S": 3.21}, "neighbours": {"Tl1": "6 S at 3.45 Å [TlS₆ octahedron, angles 84 to 96°]", "Tl2": "6 S at 3.21 Å [TlS₆ octahedron, angles 74 to 106°]", "Sc": "6 S at 2.69 Å [ScS₆ octahedron]", "Ac": "6 S (2 at 2.94 and 4 at 2.98 Å) [AcS₆ octahedron, angles 78 to 102°]", "S1": "3 Ac at 2.94 Å and 3 Tl at 3.21 Å", "S2": "1 Sc at 2.69 Å, 2 Ac at 2.98 Å and 3 Tl (2 at 3.21 and 1 at 3.45 Å)"}, "lowest_mixture_of_other_formulas": [{"formula": "TlAc5S8", "space_group": "I-4", "share_of_atoms": 0.525, "formation_energy_eV_per_atom": -2.343, "structure_is_by_analogy": true}, {"formula": "Tl3ScS3", "space_group": "P2_1/m", "share_of_atoms": 0.438, "formation_energy_eV_per_atom": -1.105, "structure_is_from": "Alexandria"}, {"formula": "Tl2S", "space_group": "P3", "share_of_atoms": 0.037, "formation_energy_eV_per_atom": -0.418, "structure_is_from": "the Materials Project"}], "energy_above_that_mixture_meV_per_atom": 85}, "structure": {"cell": {"a": 8.503, "c": 22.133}, "sites": [["Tl", "3a", 0, 0, 0], ["Tl", "9e", 0.5, 0, 0], ["Sc", "3b", 0, 0, 0.5], ["Ac", "9d", 0.5, 0, 0.5], ["S", "6c", 0, 0, 0.2399], ["S", "18h", 0.1519, 0.8481, 0.5679]], "relaxed_in": "r²SCAN+rVV10", "before_relaxation": {"source": "a calculated one from the Alexandria database", "space_group": "R-3m", "cell": {"a": 8.565, "c": 22.396}, "sites": [["Tl", "3a", 0, 0, 0], ["Tl", "9e", 0.5, 0, 0], ["Sc", "3b", 0, 0, 0.5], ["Ac", "9d", 0.5, 0, 0.5], ["S", "6c", 0, 0, 0.2386], ["S", "18h", 0.1524, 0.8476, 0.5668]]}}, "notes_on_the_results": {"notes": ["Through its 6 S, Tl1 shares edges with 6 Tl and 6 Ac, and corners with 6 Sc. Through its 6 S, Tl2 shares edges with 6 Tl, 2 Sc and 4 Ac, and corners with 6 Ac. Through its 6 S, Sc shares edges with 6 Tl and 6 Ac, and corners with 6 Tl. Through its 6 S, Ac shares edges with 6 Tl, 2 Sc and 4 Ac, and corners with 6 Tl.", "The formation energy is relative to hcp Tl, hcp Sc (ferromagnetic in r²SCAN+rVV10, unlike the real metal; the moments lower that metal by about 40 meV per Sc atom), fcc Ac and orthorhombic S₈.", "No moments survive from a start with parallel spins.", "Whether the band gap is direct is left open, since the calculated cell is nearly 4 copies of a smaller one, whose bands it folds together."]}, "run_times": {"relaxation_and_ground_state": ["The learned potential PET-MAD, first guess at the structure, which DFT may not use (16 atoms): 11 s on 4 vCPUs (Intel Xeon).", "Our DFT code, r²SCAN+rVV10 single point, 2 runs (16 atoms): 35 s (16 k-points) and 1.8 min (25 k-points, spin-polarised) on 4 vCPUs (Intel Xeon).", "Our DFT code, r²SCAN+rVV10 relaxation, 2 runs (16 atoms): 40 s (108 k-points, 2 steps) and 49 s (25 k-points, 9 steps) on 16 vCPUs.", "Our DFT code, r²SCAN+rVV10 single point with band energies (16 atoms, 25 k-points, bands at 37 k-points): 16 s on 16 vCPUs (Intel Xeon).", "Our DFT code, r²SCAN+rVV10 single point with band energies, 2 runs (16 atoms, 25 k-points): 46 s (bands at 12 k-points) and 46 s (bands at 7 k-points) on 4 vCPUs (Intel Xeon).", "Our DFT code, r²SCAN+rVV10+SOC single point with band energies, 2 runs (16 atoms, 16 k-points): 68 s (bands at 7 k-points) and 3.3 min (with a search for the band edges over many further k-points) on 16 vCPUs.", "Together these used 1.9 vCPU-hours."]}}